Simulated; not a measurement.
{"formula": "AgCu2TeO6", "space_group": "C2/c", "property": "vacancy", "of": {"defect": "O vacancy", "charge": 0}, "method": {"name": "r²SCAN supercell, relaxed in a fixed cell", "program": "dft", "known_error": "In 25 pure metals the vacancy's energy was 0.3 eV from the measured one on average and up to 1.1 eV off, and O's in twelve oxides 0.8 eV and up to 1.9; no alloy or metallic compound was checked, and of magnetic compounds only two oxides, whose O vacancies were 0.3 and 0.9 eV too high."}, "notes": ["Only the neutral defect was calculated, though in a crystal with a gap a charged one may cost less.", "An element's sites are numbered in the order in which the structure lists them.", "The values leave out spin–orbit coupling.", "The remaining notes are on the crystal's structure and ground state.", "r²SCAN binds monovalent Cu in oxides too weakly against divalent Cu and the metal, by about 0.1 eV for each Cu atom in our test against measurement. So it makes Cu₂O unstable against CuO and Cu, though the real one is stable.", "r²SCAN can choose the wrong magnetic order, or give one to a crystal that really has none."], "caution": "Some of these results are doubtful; see the notes after them.", "structure": {"cell": {"a": 10.416, "b": 8.236, "c": 6.772, "beta": 110.6}, "sites": [["Ag", "4e", 0, 0.1222, 0.25], ["Cu", "8f", 0.1872, 0.45, 0.1132], ["Te", "4e", 0, 0.7339, 0.25], ["O", "8f", 0.0323, 0.3081, 0.0446], ["O", "8f", 0.1201, 0.0882, 0.7378], ["O", "8f", 0.1596, 0.4129, 0.823]], "relaxed_in": "r²SCAN", "starting_structure": "a calculated one from the Alexandria database"}, "values": {"formation_energy_with_its_atom_put_in_its_element_eV": null, "element_as": null, "change_of_net_moment_muB": null}, "ground_state": {"method": "r²SCAN", "program": "dft", "energy_above_hull_meV_per_atom": 94, "magnetic_order": "antiferromagnetic"}, "notes_on_the_results": {"notes": ["Its energy isn't settled. Of the 43 atoms over 5.0 Å away, it moves 1 by more than the 0.5 Å that is allowed. The largest such move is Ag's 0.50 Å, so the supercell may be too small for it, or the crystal unstable. In a supercell of 80 atoms that repeats every 10.4 Å, the calculation gave 1.23 eV for the vacancy on O3, against O₂ molecules. A lone vacancy's energy in this crystal may be very different, so nothing here counts as a value. A learned potential (PET-OMat) gave DFT its first guess.", "The remaining notes are on the crystal's structure and ground state.", "Without a U, the gap in r²SCAN of a compound with moments on an open d shell can be several times too narrow."]}, "run_times": {"this_property": ["The learned potential PET-OMat, relaxations of a supercell with a vacancy (79 atoms, 3 defect positions): 4.6 min on 16 vCPUs (AMD EPYC).", "r²SCAN relaxation in a fixed cell, 9 runs (12 k-points, spin-polarised): from 2.5 min (79 atoms, 9 steps) to 10 min (80 atoms, 11 steps) on 16 vCPUs, summing to 48 min.", "r²SCAN single point, 23 runs (spin-polarised): from 14 s (40 atoms, 24 k-points) to 8.4 min (79 atoms, 40 k-points) on 16 vCPUs, summing to 50 min.", "Together these used 27 vCPU-hours.", "Its runs, timed or not, include those on the perfect crystal, but not any shared ones behind its element's energy."]}}